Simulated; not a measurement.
{"formula": "NbMo2Te4Se2", "space_group": "R3m", "property": "electric field gradients and quadrupole couplings", "method": {"name": "r²SCAN+rVV10", "program": "dft", "known_error": "In our tests on 74 crystals, none a known magnet or with a U, 83 quadrupole couplings lay typically 10% from the measured ones, but small ones can be far off, and in four salts with nearly degenerate d orbitals Fe's Mössbauer splittings were mostly 1.6 to 3 times too large."}, "notes": ["The gradients are for atoms at rest. Vzz is the tensor's principal value of largest size. A coupling is the size of eQVzz/h, for the isotope's tabulated quadrupole moment Q (Stone, IAEA, INDC(NDS)-0833, 2021). A site's number counts its element's sites in the structure's order.", "Spin–orbit coupling is left out, which can move the gradients at and beside Te. In our tests it moved some heavy elements' by next to nothing, and Bi's in Bi₂Se₃ by over half."], "caution": "The crystal's structure or ground state is in some doubt; see the notes after the results.", "structure": {"cell": {"a": 3.518, "c": 61.637}, "sites": [["Nb", "3a", 0, 0, 0], ["Mo", "3a", 0, 0, 0.2246], ["Mo", "3a", 0, 0, 0.4431], ["Te", "3a", 0, 0, 0.0805], ["Te", "3a", 0, 0, 0.139], ["Te", "3a", 0, 0, 0.5287], ["Te", "3a", 0, 0, 0.5872], ["Se", "3a", 0, 0, 0.3066], ["Se", "3a", 0, 0, 0.3602]], "relaxed_in": "r²SCAN+rVV10", "starting_structure": "a calculated one from the Alexandria database"}, "values": {"sites": {"Nb": {"Vzz_1e21_V_per_m2": -7.55, "asymmetry": 0.02, "Vzz_axis": "along c", "isotope": "93Nb", "quadrupole_coupling_size_MHz": 58.4, "highest_NQR_line_MHz": 9.73}, "Mo1": {"Vzz_1e21_V_per_m2": -6.57, "asymmetry": 0.0, "isotope": "95Mo", "quadrupole_coupling_size_MHz": 3.5, "highest_NQR_line_MHz": 1.05}, "Mo2": {"Vzz_1e21_V_per_m2": -6.73, "asymmetry": 0.01, "isotope": "95Mo", "quadrupole_coupling_size_MHz": 3.58, "highest_NQR_line_MHz": 1.07}, "Te1": {"Vzz_1e21_V_per_m2": -20.0, "asymmetry": 0.0}, "Te2": {"Vzz_1e21_V_per_m2": -18.9, "asymmetry": 0.0}, "Te3": {"Vzz_1e21_V_per_m2": -18.9, "asymmetry": 0.0}, "Te4": {"Vzz_1e21_V_per_m2": -19.2, "asymmetry": 0.0}, "Se1": {"Vzz_1e21_V_per_m2": -7.18, "asymmetry": 0.03}, "Se2": {"Vzz_1e21_V_per_m2": -7.37, "asymmetry": 0.02}}}, "ground_state": {"method": "r²SCAN+rVV10", "program": "dft", "energy_above_hull_meV_per_atom": 3, "magnetic_order": "antiferromagnetic"}, "notes_on_the_results": {"notes": ["By Löwdin's projections, Nb's d orbitals hold 4.06 electrons, and dxy + dx²−y² − (dxz + dyz)/2 − dz² is −0.04, with z along the axis of Vzz. These counts move charge from anions to cations, so they compare only between sites with like neighbours, and to about 0.03 electron. A positive imbalance makes Vzz more positive, but uneven p orbitals, which aren't counted, often outweigh it.", "At Mo1, Mo2, Te1, Te2, Te3, Te4, Se1 and Se2, a coarser mesh of k-points may change the gradient by up to a quarter, or by 0.04 × 10²¹ V/m² where it is small.", "The gradients are those of the magnetic state, whose order, uneven filling of the orbitals or slight distortion can give a site a gradient or an asymmetry that the structure's symmetry forbids. Where it makes a site's atoms differ, the largest is given. Vzz runs from −7.55 to −7.30 at Nb, from −7.18 to −6.18 at Se1 and from −7.37 to −6.53 at Se2. An NQR line leaves out the hyperfine field of that order, which would split it.", "The remaining notes are on the crystal's structure and ground state.", "The crystal's relaxation began in space group P3m1 with 9 atoms in the primitive cell, and didn't keep that symmetry.", "DFT often gives a metal weak moments that the real one lacks, so this one's may not be real."]}, "run_times": {"this_property": ["r²SCAN+rVV10 single point with electric field gradients, 2 runs (36 atoms, spin-polarised): 3.4 min (60 k-points) and 9.8 min (120 k-points) on 16 vCPUs (AMD EPYC).", "r²SCAN+rVV10 single point (36 atoms, 192 k-points, spin-polarised): 27 min on 16 vCPUs (AMD EPYC).", "Together these used 11 vCPU-hours."]}}